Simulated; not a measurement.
{"formula": "ScAlO3", "space_group": "Pnma", "property": "a calculation that gave no result", "of": {"calculation": "a search for hops in a learned potential", "settings": {"ion": "O", "by": "interstitial"}}, "method": {"name": "a search for hops in a learned potential, for the crystal as relaxed in r²SCAN", "program": "UPET 0.3.1, and the DFT code"}, "notes": ["The remaining notes are on the crystal's structure and ground state.", "The gap in r²SCAN is typically 20 to 30% too narrow, by our tests."], "structure": {"cell": {"a": 5.223, "b": 7.211, "c": 4.929}, "sites": [["Sc", "4c", 0.0695, 0.25, 0.4784], ["Al", "4a", 0, 0, 0], ["O", "4c", 0.4555, 0.25, 0.6208], ["O", "8d", 0.1947, 0.5617, 0.6915]], "relaxed_in": "r²SCAN", "starting_structure": "a measured one from the Crystallography Open Database"}, "ground_state": {"method": "r²SCAN", "program": "dft", "energy_above_hull_meV_per_atom": 15, "magnetic_order": "none"}, "notes_on_the_results": {"notes": ["No barrier is given for interstitial O, since the search in the learned potential failed to reach the saddle of a hop that may decide the barrier, and a second search, in PET-OMat, gave no sound path either. So DFT had no sound path to calculate. The search ran in the learned potential PET-MAD, in a supercell of 80 atoms that repeats every 9.9 Å, with the crystal's lattice held. The interstitial and its saddles were then relaxed again in a cell of 320 atoms (14.4 Å), whose energies are given. The potential has no notion of charge. The interstitial can rest in several forms. Form A is at (0.32, 0.03, 0.04), with 1 Al at 1.82 Å, 2 Sc at 2.13 to 2.20 Å and 1 O at 1.41 Å. Form B, which is 0.07 eV higher, is at (0.44, 0.02, 0.17), with 1 Al at 1.81 Å, 2 Sc at 2.11 to 2.19 Å and 1 O at 1.40 Å. Form C, which is 0.07 eV higher, is at (0.22, 0.13, 0.14), with 1 Al at 1.80 Å, 2 Sc at 2.16 Å and 1 O at 1.40 Å. Form D, which is 0.26 eV higher, is at (0.08, 0.19, 0.86), with 1 Al at 1.80 Å, 1 Sc at 2.06 Å and 1 O at 1.41 Å. Energies are counted from the interstitial's lowest form. The interstitial's lowest hops are one from form A to form C, of 0.80 Å, with its saddle at 0.50 eV; one from form A to form D, in which 2 atoms move together, by 2.81 and 0.80 Å, at 0.76 eV; one from form A to form A, in which 2 atoms move together, by 1.94 and 0.80 Å, at 0.99 eV; one from form A to form B, of 1.94 Å, at 0.99 eV; one from form B to form D, of 2.68 Å, at 1.01 eV. Of 40 candidate hops, 17 were followed to a saddle, and 3 of those proved to be several hops in a row. As the potential relaxes them, without DFT, the hops that it followed to a saddle cross the crystal along c at 0.99 eV, which is at best an upper limit. That figure doesn't count as a value. Halfway along, and roughly relaxed by the potential in the smaller cell, one hop whose saddle wasn't reached lies at 0.52 eV. The search broke down there, so that is no result. Its band had its highest image at 26.96 eV when given up, which is no result either. The search was then repeated with PET-OMat as the potential. As the potential relaxes them, without DFT, the hops that it followed to a saddle cross the crystal in the bc plane at 0.80 eV, which is at best an upper limit. That figure doesn't count as a value. As the potential relaxes it, a form of the interstitial has equivalent places 0.5 Å apart, which the search counts as one. No saddle was sought for the step between them, so if the path needs that step, the barrier may be higher. Halfway along, and roughly relaxed by the potential in the smaller cell, one hop whose saddle wasn't reached lies at 0.36 eV. The search broke down there, so that is no result. Every barrier, place, length and energy here, but the perfect crystal's, comes from structures that the learned potential relaxed and DFT didn't. Fixed settings of the search for hops, unless a run says otherwise: BFGS relaxes the defect's forms to 0.015 eV/Å or for 150 steps, whichever comes first. Each hop is first relaxed halfway along, in up to 5 of the roomiest ways past the atoms in between. Only hops that may bear on a barrier, and a few more, get a band, by one of those ways. Another way gets one only if its middle lies below that band's top, so a lower way can be missed. A band starts with 5 to 9 images between its ends, and has springs of 1 eV/Å² and the improved tangent. FIRE moves it to 0.3 eV/Å or for 25 steps, and then, with its top image climbing and looser limits for the others, to 0.04 eV/Å or for 80 steps. A band that passes a resting place is split there. A top image that hasn't settled is then moved on its own, by BFGS. A hop is given up if its ends relax to other places, if over 0.12 eV/Å is left on its top image, or if an atom jumps over 2.2 Å between images. In a larger cell BFGS relaxes each form and saddle to 0.01 eV/Å or for 110 steps, with a saddle kept from moving along its band. Any band still running 120 minutes into the search is stopped, and so is any relaxation at 180 minutes. Within one search, any second potential only recalculates the energies, with no atom moved, and its figures aren't given here."]}, "run_times": {"this_calculation": ["The learned potential PET-MAD, relaxations and nudged elastic bands for an interstitial's hops, then single points of the smaller cell in PET-OMat (81 atoms, at least 17 paths, minima and saddles relaxed again with 321 atoms): 91 min on 16 vCPUs (Intel Xeon).", "The learned potential PET-OMat, relaxations and nudged elastic bands for an interstitial's hops, then single points of the smaller cell in PET-MAD (81 atoms, at least 25 paths, minima and saddles relaxed again with 321 atoms): 85 min on 16 vCPUs (AMD EPYC).", "Together these used 47 vCPU-hours."]}}